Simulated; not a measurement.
{"formula": "MgFeAs2O7", "space_group": "P2_1/c", "property": "relaxed structure and formation energy", "method": {"name": "r²SCAN+U (U = 2.5 eV on Fe)", "program": "dft", "known_error": "On oxides and halides with a U in our tests, it missed measured formation enthalpies by 0.03 eV per atom and volumes by 1% on average. Its competing phases and elements may have used any of our builds. Put on one zero, their energies agreed within 0.13 meV per atom in nine of ten, but about one magnetic run in fifty ended in another state."}, "notes": ["The hull is built from a list of measured and predicted phases of these elements, in the same method. Most of those were relaxed by a learned potential and then loosely by DFT, which in a few left the potential's cell as it was.", "The energies of the metals with a U, and of O₂, F₂ and Cl₂, each have a shift that is fitted to measured formation enthalpies.", "A label such as As1 counts that element's sites, in the structure's order.", "The formation energy is relative to hcp Mg, Fe's fitted energy, black As (not its usual form) and O₂'s fitted energy.", "The relaxed crystal is itself among the listed phases, one from the Materials Project.", "In our tests on oxides, the gap in r²SCAN with a U missed measured ones by 0.5 eV on average, and was about as often too wide as too narrow.", "r²SCAN+U can choose the wrong magnetic order, or give one to a crystal that really has none."], "caution": "Some of these results are doubtful; see the notes after them.", "values": {"formation_energy_eV_per_atom": -1.835, "energy_above_hull_meV_per_atom": 7, "band_gap_eV": 2.02, "gap_is_direct": false, "least_direct_gap_eV": 2.04, "density_g_per_cm3": 4.21, "volume_Å3_per_atom": 12.27, "magnetic_order": "antiferromagnetic", "kind_of_order_is_decided_in_this_method": true, "net_moment_μB_per_formula_unit": 0.0, "dimensions_of_bonding": 3, "is_polar": false, "nearest_neighbours_Å": {"As–O": 1.66, "Fe–O": 1.97, "Mg–O": 2.06}, "neighbours": {"Mg": "6 O at 2.06 to 2.14 Å", "Fe": "5 O at 1.97 to 2.16 Å", "As1 and As2": "4 O at 1.66 to 1.75 Å [AsO₄ tetrahedron, angles 99 to 115°]", "O1": "1 As at 1.67 Å and 2 Mg at 2.06 and 2.12 Å", "O2, O5, O6 and O7": "1 As at 1.67 to 1.68 Å, 1 Mg at 2.07 to 2.14 Å and 1 Fe at 2.07 to 2.16 Å", "O3": "1 As at 1.66 Å and 1 Fe at 1.97 Å (As–O–Fe 150°)", "O4": "2 As at 1.73 and 1.75 Å (140° apart)"}, "shortest_distances_of_other_pairs_Å": {"Mg–Fe": 3.25, "Mg–Mg": 3.36}, "lowest_mixture_of_other_formulas": [{"formula": "Mg2As2O7", "space_group": "C2/m", "share_of_atoms": 0.5, "formation_energy_eV_per_atom": -2.141, "structure_is_from": "the Materials Project"}, {"formula": "Fe7(AsO4)6", "space_group": "P-1", "share_of_atoms": 0.374, "formation_energy_eV_per_atom": -1.559, "structure_is_from": "the Materials Project"}, {"formula": "As2O3", "space_group": "P2_1/c", "share_of_atoms": 0.076, "formation_energy_eV_per_atom": -1.354, "structure_is_from": "the Materials Project"}, {"formula": "Fe2O3", "space_group": "R-3c", "share_of_atoms": 0.051, "formation_energy_eV_per_atom": -1.703, "structure_is_from": "the Materials Project"}], "energy_above_that_mixture_meV_per_atom": 7}, "structure": {"cell": {"a": 7.255, "b": 8.591, "c": 9.548, "beta": 114.83}, "sites": [["Mg", "4e", 0.2325, 0.067, 0.114], ["Fe", "4e", 0.298, 0.0596, 0.6687], ["As", "4e", 0.0467, 0.7366, 0.7301], ["As", "4e", 0.4783, 0.7296, 0.0365], ["O", "4e", 0.0135, 0.59, 0.6068], ["O", "4e", 0.1381, 0.2504, 0.7096], ["O", "4e", 0.0995, 0.596, 0.1691], ["O", "4e", 0.248, 0.6678, 0.8958], ["O", "4e", 0.3605, 0.2419, 0.5484], ["O", "4e", 0.4486, 0.6003, 0.6112], ["O", "4e", 0.4758, 0.0822, 0.3389]], "relaxed_in": "r²SCAN+U (U = 2.5 eV on Fe)", "before_relaxation": {"source": "a calculated one from the Materials Project", "space_group": "P2_1/c", "cell": {"a": 7.381, "b": 8.694, "c": 9.727, "beta": 113.97}, "sites": [["Mg", "4e", 0.2263, 0.0762, 0.107], ["Fe", "4e", 0.3153, 0.0563, 0.6833], ["As", "4e", 0.0646, 0.7272, 0.7481], ["As", "4e", 0.4798, 0.7237, 0.0398], ["O", "4e", 0.0306, 0.5964, 0.6083], ["O", "4e", 0.1329, 0.2404, 0.7045], ["O", "4e", 0.1457, 0.5998, 0.2224], ["O", "4e", 0.2491, 0.644, 0.915], ["O", "4e", 0.3621, 0.2316, 0.5496], ["O", "4e", 0.4462, 0.601, 0.6045], ["O", "4e", 0.463, 0.0841, 0.3255]]}}, "notes_on_the_results": {"notes": ["DFT reaches this structure both by itself and after a learned potential has taken the relaxation's first steps. No distortion of lower symmetry was looked for, except any that an order of spins or orbitals brings, so the crystal may be unstable against one.", "The crystal's relaxation moved far from the starting structure.", "Through its 6 O, Mg shares edges with 1 Mg and 2 Fe, and corners with 6 As. Through its 5 O, Fe shares edges with 2 Mg, and corners with 5 As. Through its 4 O, As1 shares corners with 3 Mg, 2 Fe and 1 As (As–O–As 140°). Through its 4 O, As2 shares corners with 3 Mg, 3 Fe and 1 As (As–O–As 140°).", "Another structure of this formula, one from the Materials Project in space group C2, lies 1 meV per atom above the crystal, which counts as a tie, and its volume is about 3% smaller.", "Occupations of the d shells' natural orbitals, out of 1 for each spin, with U = 2.5 eV on Fe: Fe, majority 1.00 × 2, 0.99 × 3 and minority 0.99, 0.11, 0.06, 0.04 × 2.", "The electrons with a U may settle in several states, and this is the lowest that a search found in this cell.", "The band gap is indirect, from the zone-boundary point k = (0, 0.5, 0) to Γ. The least direct gap lies at Γ. Here k is in the reciprocal axes of the conventional cell."]}, "run_times": {"relaxation_and_ground_state": ["The learned potential PET-OMat, first guess at the structure, which DFT may not use (44 atoms): 17 s on 4 vCPUs (AMD EPYC).", "r²SCAN+U single point, 26 runs (spin-polarised): from 12 s (44 atoms, 12 k-points, light settings) to 2.0 min (44 atoms, 72 k-points) on 16 vCPUs (AMD EPYC), summing to 13 min.", "r²SCAN+U single point (44 atoms, 12 k-points, light settings): 15 s on 4 vCPUs (AMD EPYC).", "r²SCAN+U search for the lowest filling of the orbitals, 3 runs (44 atoms, 6 k-points, spin-polarised, light settings): 91 s to 6.3 min each on 4 vCPUs (AMD EPYC), summing to 13 min.", "r²SCAN+U relaxation, 2 runs (44 atoms, spin-polarised): 36 s (12 k-points, 7 steps) and 43 s (20 k-points, 6 steps) on 16 vCPUs (AMD EPYC).", "r²SCAN+U single point with band energies, 2 runs (44 atoms, 72 k-points, spin-polarised): 91 s (bands at 26 k-points) and 2.8 min (bands at 88 k-points) on 16 vCPUs (AMD EPYC).", "Together these used 5.8 vCPU-hours."]}}